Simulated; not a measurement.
{"formula": "Rb2Sc2InTe6", "space_group": "C2/m", "property": "relaxed structure and formation energy", "method": {"name": "r²SCAN+rVV10", "program": "dft"}, "notes": ["A learned potential took the relaxation's first steps, and DFT finished it. No distortion of lower symmetry was looked for, except any that an order of spins or orbitals brings, so the crystal may be unstable against one.", "The values with spin–orbit coupling rest on a further run, with no atom moved. All the others leave it out.", "The hull is built from a list of measured and predicted phases of these elements, in the same method. Most of those were relaxed by a learned potential and then loosely by DFT, which in a few left the potential's cell as it was.", "In our tests the cohesive energies of 22 transition metals missed by 0.4 eV per atom on average, and a compound carries its elements' errors in proportion.", "The states at the Fermi level are averaged over about 0.1 eV.", "A label such as Te1 counts that element's sites, in the structure's order.", "The formation energy is relative to bcc Rb, hcp Sc (ferromagnetic in r²SCAN+rVV10, unlike the real metal; the moments lower that metal by about 40 meV per Sc atom), fcc In and trigonal Te.", "Our list of phases has no other structure of this formula, so none was compared."], "values": {"formation_energy_eV_per_atom": -1.094, "energy_above_hull_meV_per_atom": 103, "cohesive_energy_eV_per_atom": 3.62, "band_gap_eV": 0.0, "states_at_fermi_level_per_eV_per_atom": 0.4, "unenhanced_sommerfeld_coefficient_mJ_per_K2_per_mol_of_atoms": 0.93, "density_g_per_cm3": 4.78, "volume_Å3_per_atom": 36.08, "magnetic_order": "none", "formation_energy_with_spin_orbit_eV_per_atom": -1.094, "band_gap_with_spin_orbit_eV": 0.0, "states_at_fermi_level_with_spin_orbit_per_eV_per_atom": 0.42, "dimensions_of_bonding": 3, "is_polar": false, "nearest_neighbours_Å": {"Sc–Te": 2.91, "In–Te": 2.98, "Rb–Te": 3.61}, "neighbours": {"Rb": "6 Te (2 at 3.61 and 4 at 3.63 Å)", "Sc": "6 Te (2 at 2.91, 2 at 2.93 and 2 at 2.94 Å) [ScTe₆ octahedron]", "In": "6 Te (4 at 2.98 and 2 at 2.99 Å) [InTe₆ octahedron]", "Te1": "2 Sc at 2.93 Å, 1 In at 2.99 Å and 2 Rb at 3.63 Å", "Te2": "2 Sc at 2.91 and 2.94 Å, 1 In at 2.98 Å and 2 Rb at 3.61 and 3.63 Å"}, "lowest_mixture_of_other_formulas": [{"formula": "RbSc3Te5", "space_group": "C2/m", "share_of_atoms": 0.511, "formation_energy_eV_per_atom": -1.473, "structure_is_by_analogy": true}, {"formula": "RbInTe2", "space_group": "I4/mcm", "share_of_atoms": 0.364, "formation_energy_eV_per_atom": -0.895, "structure_is_from": "the Materials Project"}, {"formula": "Rb2Te5", "space_group": "C2/m", "share_of_atoms": 0.08, "formation_energy_eV_per_atom": -0.642, "structure_is_from": "the Materials Project"}, {"formula": "RbScTe2", "space_group": "R-3m", "share_of_atoms": 0.045, "formation_energy_eV_per_atom": -1.474, "structure_is_by_analogy": true}], "energy_above_that_mixture_meV_per_atom": 103}, "structure": {"cell": {"a": 7.183, "b": 12.542, "c": 9.126, "beta": 105.13}, "sites": [["Rb", "4g", 0, 0.1638, 0], ["Sc", "4h", 0, 0.3315, 0.5], ["In", "2c", 0, 0, 0.5], ["Te", "4i", 0.2793, 0, 0.3078], ["Te", "8j", 0.2364, 0.1684, 0.6939]], "relaxed_in": "r²SCAN+rVV10", "before_relaxation": {"source": "a calculated one from the Alexandria database", "space_group": "C2/m", "cell": {"a": 7.232, "b": 12.7, "c": 9.273, "beta": 104.95}, "sites": [["Rb", "4g", 0, 0.1633, 0], ["Sc", "4h", 0, 0.3312, 0.5], ["In", "2c", 0, 0, 0.5], ["Te", "4i", 0.2815, 0, 0.3105], ["Te", "8j", 0.2366, 0.1702, 0.692]]}}, "notes_on_the_results": {"notes": ["Through its 6 Te, Sc shares edges with 3 Sc and 3 In. Through its 6 Te, In shares edges with 6 Sc. That count leaves out Rb.", "No lower state came from starting with parallel spins.", "Its Fermi level lies about 0.4 eV below a gap of about 0.6 eV, with 1 hole between them for every 11 atoms."], "on_the_method": {"known_error": "On compounds with a large volume per atom in our tests, it missed measured formation enthalpies by 0.06 eV per atom and volumes by 1.7% on average. Its competing phases and elements may have used any of our builds. Put on one zero, their energies agreed within 0.13 meV per atom in nine of ten, but about one magnetic run in fifty ended in another state."}}, "run_times": {"relaxation_and_ground_state": ["The learned potential PET-MAD, first guess at the structure, which DFT may not use (11 atoms): 11 s on 4 vCPUs (AMD EPYC).", "r²SCAN+rVV10 single point, 2 runs (11 atoms): 22 s (80 k-points, light settings) and 44 s (24 k-points, spin-polarised) on 4 vCPUs (Intel Xeon).", "r²SCAN+rVV10 single point, 2 runs (11 atoms, 80 k-points, spin-polarised, light settings): 12 to 14 s each on 16 vCPUs (Intel Xeon).", "r²SCAN+rVV10 relaxation, 2 runs (11 atoms): 24 s (100 k-points, 6 steps) and 36 s (245 k-points, 4 steps) on 16 vCPUs (Intel Xeon).", "r²SCAN+rVV10 single point with band energies (11 atoms, 120 k-points, bands at 196 k-points): 36 s on 16 vCPUs (Intel Xeon).", "r²SCAN+rVV10 single point with density of states (11 atoms, 48 k-points, 384-point k-mesh for the density of states): 19 s on 16 vCPUs (Intel Xeon).", "r²SCAN+rVV10+SOC single point with density of states (11 atoms, 48 k-points, 384-point k-mesh for the density of states): 49 s on 16 vCPUs (Intel Xeon).", "Together these used 56 vCPU-minutes."]}}